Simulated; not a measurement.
{"property": "capture of carriers at a defect's level", "host": "zircon, ZrSiO₄", "formula": "ZrSiO4", "space_group": "I4_1/amd", "defect": "Y on a site of Zr", "symbol": "Y_Zr", "level": "(0/-1)", "series": ["Capture at the levels of Y_Zr in zircon, ZrSiO₄", "Capture at the (0/-1) level of Y_Zr in zircon, ZrSiO₄, alone and with a neighbouring defect", "Capture at the (0/-1) level of defects on a site of Zr in zircon, ZrSiO₄", "Capture at the (0/-1) level of Y on a cation's site, in several hosts"], "method": "Every value is calculated by DFT, and not measured, in our plane-wave PAW DFT code. Each is under its method's name: the screened hybrid HSE06; DD-r²SCAN, which is r²SCAN with a share of 1/ε∞ = 0.257 of unscreened exact exchange; the middle-range hybrid HISS; or plain r²SCAN, whose gap is too narrow. The cell has 180 sites, on r²SCAN's lattice, with one mean-value k-point and smooth cutoffs centred on 510 eV (HSE06 and HISS) and 540 eV (DD-r²SCAN and r²SCAN). Each charge's start came from a search of many sites, shapes and spins in r²SCAN and HSE06, on an earlier build. HSE06 relaxed those starts. To find two states that a downhill path joins, one charge's structure is then given the other charge and relaxed. Each method relaxed both states at those spins, and followed each along the line through the minima, with closed shells kept unpolarised. Lower electronic states were searched for at both minima's structures, and not at the other points. The points take a looser SCF tolerance than the default, which moved a test's energy by under 0.2 meV. Where the carrier leaves its orbital on the defect, the difference of the two curves is extended as a straight line. Levels have Kumagai and Oba's correction (Phys. Rev. B 89, 195205), and count from that method's own band edges. The ions beyond the cell are added, as a second vibration that a point charge displaces, to the relaxation energies, Huang–Rhys factors, light, barriers and cross-sections. Cross-sections follow Alkauskas, Yan and Van de Walle (Phys. Rev. B 90, 075202), on each method's anharmonic curves. All take HSE06's electron–phonon coupling with the bands within 26 meV of the edge, uncorrected for the cell's charge, and a point charge's Sommerfeld factor at HSE06's harmonic mean mass. That analysis is by our own code. There is no spin–orbit coupling, dispersion term, vibrational entropy or narrowing of the gap by vibrations.", "lab_check": {"result": "This kind missed most of the marks that were set before it was compared with measurements. Only its levels passed. The figures are HSE06's, mostly for Si, Ge and GaN, and no gate oxide or silicon nitride was checked.", "levels": "Passed in HSE06 and DD-r²SCAN, and missed in the other two. 55 of 57 were found, and missed by 0.13 eV on average (10% of the gap), and by up to 0.67. DD-r²SCAN's missed by 0.13, HISS's by 0.18 and r²SCAN's by 0.28. Differences within a host missed by 0.14 eV, which is 90% of their mean size, though those over 0.2 eV had the right sign in 93% of pairs. The only three in oxides (Ga₂O₃ and ZnO) were all about 0.4 eV too shallow (34 to 71% of their depth). HSE06's gaps of GaN and AlN are 8% too narrow, and the other hybrids' 5 to 16% too wide. Oxides' gaps may be further off.", "relaxation_energies": "Missed. 20 were too large by 0.17 eV on average (53% of the measured mean), as an offset and not a factor, and the other hybrids' were larger still. In GaN about 0.07 eV of that comes from how the measured ones are defined. Changes within a host were good to 28%, and those over 0.1 eV had the right sign in 96% of pairs. Ten phonon energies were 37% too low, largely as they leave out the ions beyond the cell.", "light": "Missed. All 16 energies were too low, by 0.45 eV on average (17%; DD-r²SCAN's missed by 12% and HISS's by 11%) and by up to 1.3 in ZnO, though changes over 0.2 eV within a host all had the right sign. Ten widths in GaN were within 11% on average, but their order was unreliable.", "cross_sections": "Missed badly. 30 of 44 got a value. The 16 that release under three times their relaxation energy were off by a median factor of 10, and by up to 10⁵. The other 14 were off by a median factor of about 6,000, and by up to 10¹⁰ or more, nearly all too low, as were all 7 at attractive centres.", "barriers": "Missed. The cross-sections' own had a value for only 11, which missed by 0.02 eV on average, or as much as their size. Of the 16 classical barriers on the curves, 8 were under 0.1 eV, and the rest were 0.12 to 2.3 eV. So a high barrier or a small cross-section here doesn't show that the real capture is slow."}, "known_error": "A random sample, of 69 levels of 25 defects, was repeated in HSE06 in a cell about twice as large, at one k-point. In gaps over 2 eV the levels moved by 0.3% of the gap on average, the relaxation energies by 1.5% of their mean and the barriers by 5% of theirs. In narrower gaps those were 1.3%, 7% and 27%, the last mostly in a few cases. Cross-sections typically moved under twofold, but at worst by over 10⁵ (in Ge). By the later, fuller set of those repeats, about one in nine distances between the minima, and one in seven Huang–Rhys factors, moved by 10% or more. Searching 26 crossings in all coordinates changed their barriers by about 20% of their mean, and lowered 5 by over 0.1 eV. In a small cell, VASP's HSE06 repeated 172 sums of the two relaxation energies to 0.3% of their mean in the wider gaps, and to 0.5% in the narrower. In one more it ended in another electronic state, and was 55% higher. A barrier that rests on an extended curve is rough. Searching 61 defects again, with three times the random moves, found a lower state at 7 of their 183 stable charges (4%).", "definitions": "Q is the mass-weighted distance along the straight line from the higher charge's minimum (x = 0) to the lower's (x = 1). A charge's relaxation energy is its energy at the other's structure above its own minimum. Its phonon energy is from the cell's curvature along Q about that minimum, and its Huang–Rhys factor counts the phonons in its relaxation. A barrier on the curves is the least classical energy at which the two states meet, with the carrier at its band's edge. Tunnelling or a crossing off the line can make a real activation energy far lower, and a repulsive centre's field adds to it. Marcus's is (released − λ)²/4λ, for the mean relaxation energy λ, where the two are within twofold. A capture is inverted if it releases more than the final charge's relaxation energy. Light's energies are vertical ones, between the level and that band's edge. They're given where they lie in the gap and both charges keep the carrier on the defect, and don't show that it glows. A width is at half height, for a Gaussian. It takes one vibration along the line for all those in the cell, and so is narrower than they would give wherever soft and stiff ones both take part. A cross-section is for direct capture by many phonons alone, into one final structure, and is the coefficient over √(3kT/m), with the density-of-states mass. It leaves out capture through excited or hydrogen-like states, other vibrations, Auger capture and light, so a real one can be far larger. The carrier is taken to be in its band, though many oxides trap holes by themselves. A host's atom between the sites, with an empty site beside it, has sometimes just swung aside by about 1 Å, with its bonds whole. A small v is a vacancy.", "notes_with_values_in_HSE06_unless_they_name_another_method": ["Some of these results are doubtful; see the notes after them."], "band_gap_eV": {"HSE06": 6.46, "DD-r²SCAN": 7.68, "HISS": 7.42, "r²SCAN": 5.24}, "level_above_valence_band_eV": {"HSE06": 0.3, "DD-r²SCAN": 0.9, "HISS": 0.73}, "distance_between_the_minima_u½Å": {"HSE06": 2.96, "DD-r²SCAN": 2.97, "HISS": 3.04}, "longest_move_of_an_atom_Å": {"HSE06": 0.4, "DD-r²SCAN": 0.36, "HISS": 0.35}, "part_of_each_relaxation_energy_from_ions_beyond_the_cell_eV": 0.29, "states": [{"charge": 0, "net_spin_μB": 1, "structure_in_HSE06": "One Y lies on an 8-fold site of Zr, with 8 O at 2.23 to 2.39 Å.", "relaxation_is_a_rough_one_from_an_extended_curve_in": "HSE06, DD-r²SCAN and HISS", "relaxation_energy_eV": {"HSE06": 1.03, "DD-r²SCAN": 1.36, "HISS": 1.5}, "phonon_energy_meV": {"HSE06": 30, "DD-r²SCAN": 34, "HISS": 35}, "Huang_Rhys_factor": {"HSE06": 27.0, "DD-r²SCAN": 35.0, "HISS": 38.0}}, {"charge": -1, "net_spin_μB": 0, "structure_in_HSE06": "One Y lies on an 8-fold site of Zr, with 8 O at 2.24 to 2.38 Å.", "relaxation_energy_eV": {"HSE06": 1.65, "DD-r²SCAN": 1.71, "HISS": 1.79}, "phonon_energy_meV": {"HSE06": 38, "DD-r²SCAN": 39, "HISS": 40}, "Huang_Rhys_factor": {"HSE06": 39.0, "DD-r²SCAN": 39.0, "HISS": 41.0}}], "electron_capture": {"reaction": "Y_Zr(0) + e⁻ → Y_Zr(-1)", "centre": "neutral", "energy_released_eV": {"HSE06": 6.16, "DD-r²SCAN": 6.78, "HISS": 6.69}, "barrier_rests_on_an_extended_curve_in": "DD-r²SCAN and HISS", "barrier_on_the_curves_eV": {"DD-r²SCAN": "over 2.5", "HISS": "over 2.5"}, "Marcus's_barrier_eV": {"HSE06": "over 2.5", "DD-r²SCAN": "over 2.5", "HISS": "over 2.5"}, "emitted_light_eV": {"HSE06": 4.51, "DD-r²SCAN": 5.06, "HISS": 4.9}, "its_width_at_0_K_eV": {"HSE06": 0.69, "DD-r²SCAN": 0.68, "HISS": 0.68}, "doubts_on_the_cross_section": "In HSE06 the capture releases over three times its relaxation energy, where one vibration gives far too little, and other routes usually take over.", "direct_multiphonon_cross_section_at_300_K_cm²": {"HSE06": "under 1e-24", "DD-r²SCAN": "under 1e-24", "HISS": "under 1e-24"}, "in_HSE06": {"coupling_eV_per_u½Å": 0.038, "coupling_taken_at": "Y_Zr(0)", "Sommerfeld_factor_at_300_K": 1.0}}, "hole_capture": {"reaction": "Y_Zr(-1) + h⁺ → Y_Zr(0)", "centre": "attractive", "energy_released_eV": {"HSE06": 0.3, "DD-r²SCAN": 0.9, "HISS": 0.73}, "barrier_rests_on_an_extended_curve_in": "HSE06, DD-r²SCAN and HISS", "barrier_on_the_curves_eV": {"DD-r²SCAN": 0.04}, "Marcus's_barrier_eV": {"HSE06": 0.2, "DD-r²SCAN": 0.06, "HISS": 0.13}, "absorbed_light_that_frees_the_carrier_eV": {"HSE06": 1.95, "DD-r²SCAN": 2.62, "HISS": 2.52}, "doubts_on_the_cross_section": "An attractive centre often captures much faster through its hydrogen-like states. A value over 1.1e-14 cm² passes what s-wave scattering allows at 300 K, so it only shows that the capture is very fast.", "direct_multiphonon_cross_section_at_300_K_cm²": {"HSE06": 5.7e-15, "DD-r²SCAN": 2.5e-13, "HISS": 2e-14}, "its_range_among_the_hybrids_in_decades": 1.6, "in_HSE06": {"coupling_eV_per_u½Å": 0.038, "coupling_taken_at": "Y_Zr(0)", "Sommerfeld_factor_at_300_K": 20.0, "coefficient_at_300_K_cm³_per_s": 3.4e-08, "cross_section_cm²": {"150 K": 1.3e-15, "450 K": 1.2e-14}, "its_activation_energy_near_300_K_eV": 0.06}}, "agreement_between_methods": {"the_level_lies": {"in the gap's lower half": "HSE06, DD-r²SCAN and HISS"}, "the_lower_barrier_on_the_curves_is": {"the hole's": "HSE06, DD-r²SCAN and HISS"}, "the_electron's_capture_is": {"inverted": "HSE06, DD-r²SCAN and HISS"}, "the_hole's_capture_is": {"not inverted": "HSE06, DD-r²SCAN and HISS"}, "range_of_λ_among_the_hybrids_as_percent_of_its_mean": 21}, "atoms_in_HSE06": {"orbital_that_takes_the_carrier": "By Löwdin's projections at x = 0.5 and one k-point, which can make like atoms differ, it has 36% on O9 (mostly p), 23% on O12 (mostly p) and 9% on O6 (mostly p), and 32% on the half of the atoms that is furthest from the defect.", "bonds_and_near_distances_that_change_most_Å_from_0_to_-1": ["Zr1–O9 2.827 → 2.335", "O9–O12 2.32 → 2.80", "O6–Y1 2.367 → 2.236", "Zr3–O12 2.227 → 2.132", "Zr1–O11 2.200 → 2.287", "Zr1–O10 2.209 → 2.288", "Zr2–O13 2.191 → 2.266"], "columns": "atom | place at x = 0, in Å from the defect's middle | move to x = 1, in Å | moments at x = 0 and 1, in μB | Bader charges likewise", "nearest_atoms": ["Y1 | 0.00 0.00 0.00 | -0.01 0.00 0.01 | 0.00 0.00 | 2.33 2.33", "O1 | 0.00 2.19 0.41 | -0.01 0.01 -0.01 | 0.00 0.00 | -1.55 -1.55", "O2 | 0.00 -2.19 0.41 | -0.01 -0.01 0.00 | 0.00 0.00 | -1.55 -1.55", "O3 | -2.20 0.00 -0.39 | -0.01 0.00 0.01 | 0.00 0.00 | -1.55 -1.55", "O4 | 0.02 1.25 -2.00 | -0.03 0.01 0.00 | 0.00 0.00 | -1.55 -1.55", "O5 | 0.02 -1.25 -2.00 | -0.03 -0.01 0.00 | 0.00 0.00 | -1.55 -1.55", "O6 | 2.34 0.01 -0.34 | -0.15 -0.02 -0.04 | 0.07 0.00 | -1.52 -1.55", "O7 | 1.23 0.00 2.04 | 0.03 0.00 -0.02 | 0.00 0.00 | -1.53 -1.55", "O8 | -1.28 0.01 2.02 | 0.01 -0.01 0.01 | 0.00 0.00 | -1.55 -1.55", "Zr1 | 3.23 -0.01 1.63 | 0.06 0.01 -0.13 | 0.00 0.00 | 2.81 2.81", "O9 | 4.76 -0.20 -0.74 | -0.17 0.20 0.30 | 0.52 0.00 | -1.15 -1.53", "O10 | 3.31 1.22 3.47 | 0.02 0.01 -0.03 | 0.00 0.00 | -1.53 -1.53", "O11 | 3.31 -1.22 3.47 | 0.01 0.00 -0.03 | 0.00 0.00 | -1.53 -1.53", "Zr2 | 6.73 0.03 0.04 | -0.10 -0.03 -0.03 | 0.00 0.00 | 2.80 2.81", "O12 | 6.52 -1.17 -1.90 | 0.11 -0.05 -0.01 | 0.31 0.00 | -1.31 -1.53", "Zr3 | 6.59 -3.35 -1.48 | 0.02 0.05 -0.01 | 0.00 0.00 | 2.81 2.81", "O13 | 7.83 0.01 1.94 | 0.01 -0.01 0.00 | 0.00 0.00 | -1.53 -1.53"]}, "curves_in_HSE06": {"columns": "x | Q in u½Å | the cell's energy in eV above its own minimum, of Y_Zr(0) | of Y_Zr(-1). Brackets mark a point that the curve leaves out, as one charge's electrons are changing their state there or before it, and a dash one that wasn't obtained.", "points": ["-1.31 | -3.88 | 2.652 | 8.428", "-1.02 | -3.02 | 1.440 | 6.117", "-0.71 | -2.11 | 0.632 | 4.190", "-0.42 | -1.25 | 0.201 | 2.795", "0.00 | 0.00 | 0.000 | 1.354", "0.25 | 0.74 | 0.054 | 0.764", "0.50 | 1.48 | 0.172 | 0.345", "0.75 | 2.22 | (0.225) | 0.089", "1.00 | 2.96 | (0.191) | 0.000", "1.32 | 3.90 | (0.332) | 0.163", "1.60 | 4.73 | (0.781) | 0.639", "1.85 | 5.48 | – | 1.448", "2.09 | 6.19 | – | 2.658"]}, "host_crystal": {"primitive_cell_Å": ["3.3114 3.3114 2.9940", "-3.3114 -3.3114 2.9940", "3.3114 -3.3114 -2.9940"], "supercell_matrix": [[-3, -2, -2], [2, 0, -1], [0, -1, 2]], "nearest_image_Å": 13.8, "means_over_directions_in_r²SCAN": {"optical_permittivity": 3.89, "static_permittivity": 12.4, "mean_longitudinal_optical_phonon_meV": 97}, "masses_of_one_band_and_valley_in_HSE06": {"electron": {"density_of_states": 4.3, "harmonic_mean": 3.1}, "hole": {"density_of_states": 3.8, "harmonic_mean": 2.2}}}, "notes_on_the_results": {"notes_with_values_in_HSE06_unless_they_name_another_method": ["In DD-r²SCAN and HISS the carrier changes its orbital on the defect between the minima. The curves keep to one orbital, so barriers beyond that change are less sure.", "In r²SCAN a carrier spread over the cell on relaxing, so there are no values."]}, "run_times": ["HSE06 relaxation and search for lower electronic states in our DFT code, 3 runs (180 atoms): 25 to 29 s each on one H100.", "HSE06 in our DFT code: both charges' relaxations, the points of both curves, and the searches for lower electronic states (180 atoms): 241 s on one H100.", "HSE06 relaxation of the perfect supercell, and band edges in the primitive cell, in our DFT code (180 atoms): 14 s on one H100.", "HSE06 electron–phonon couplings with the band edges in our DFT code (180 atoms): 156 s on one H100.", "DD-r²SCAN in our DFT code: both charges' relaxations, the points of both curves, and the searches for lower electronic states (180 atoms): 323 s on one H100.", "DD-r²SCAN relaxation of the perfect supercell, and band edges in the primitive cell, in our DFT code (180 atoms): 16 s on one H100.", "HISS in our DFT code: both charges' relaxations, the points of both curves, and the searches for lower electronic states (180 atoms): 393 s on one H100.", "HISS relaxation of the perfect supercell, and band edges in the primitive cell, in our DFT code (180 atoms): 27 s on one H100.", "r²SCAN in our DFT code: both charges' relaxations, the points of both curves, and the searches for lower electronic states (180 atoms): 1,078 s on 32 vCPUs (AMD EPYC 9755).", "r²SCAN relaxation of the perfect supercell, and band edges in the primitive cell, in our DFT code (180 atoms): 18 s on 32 vCPUs (AMD EPYC)."]}